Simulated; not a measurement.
{"formula": "Tl2MnScO6", "space_group": "P1", "property": "relaxed structure and formation energy", "method": {"name": "r²SCAN", "program": "our DFT code", "known_error": "On oxides and halides in our tests, it missed measured formation enthalpies by 0.07 eV per atom and volumes by 1% on average. Its competing phases and elements may have used any of our builds. Put on one zero, their energies agreed within 0.13 meV per atom in nine of ten, but about one magnetic run in fifty ended in another state."}, "notes": ["A learned potential took the relaxation's first steps, and DFT finished it. No distortion of lower symmetry was looked for, except any that an order of spins or orbitals brings, so the crystal may be unstable against one.", "The values with spin–orbit coupling rest on a further run, with no atom moved and the spins started along c. All the others leave it out. In our tests on six compounds, our DFT code and VASP differed by 0.01 eV per atom on average in the coupling's effect on the formation energy.", "The hull is built from a list of measured and predicted phases of these elements, in the same method. Most of those were relaxed by a learned potential and then loosely by DFT, which in a few left the potential's cell as it was.", "In our tests the cohesive energies of 22 transition metals missed by 0.4 eV per atom on average, and a compound carries its elements' errors in proportion.", "Without spin–orbit coupling, which lowers free atoms of Tl, Pb, Bi and Po, the cohesive energy is too high.", "A label such as Tl1 counts that element's sites, in the structure's order.", "Our list of phases has no other structure of this formula, so none was compared.", "Its gap is called direct or indirect in the zone of the magnetic cell, which is twice as large as the crystal's primitive cell and folds its bands.", "r²SCAN can choose the wrong magnetic order, or give one to a crystal that really has none."], "caution": "Some of these results are doubtful; see the notes after them.", "values": {"formation_energy_eV_per_atom": -1.821, "energy_above_hull_meV_per_atom": 105, "cohesive_energy_eV_per_atom": 4.67, "band_gap_eV": 0.17, "gap_is_direct": false, "least_direct_gap_eV": 0.29, "density_g_per_cm3": 8.15, "volume_Å3_per_atom": 12.32, "magnetic_order": "antiferromagnetic", "kind_of_order_is_decided_in_this_method": true, "net_moment_μB_per_formula_unit": 0.0, "formation_energy_with_spin_orbit_eV_per_atom": -1.803, "band_gap_with_spin_orbit_eV": 0.18, "dimensions_of_bonding": 3, "is_polar": true, "nearest_neighbours_Å": {"Mn–O": 1.9, "Sc–O": 2.06, "Tl–O": 2.13}, "neighbours": {"Tl1": "6 O (5 at 2.13 to 2.41 and 1 at 2.74 Å) [1 more O at 3.25 Å]", "Tl2": "6 O at 2.15 to 2.68 Å [1 more O at 3.15 Å]", "Mn": "6 O (4 at 1.90 to 1.96 and 2 at 2.23 to 2.28 Å) [MnO₆ octahedron, uneven bonds, angles 83 to 99°]", "Sc": "6 O at 2.06 to 2.20 Å [ScO₆ octahedron, angles 81 to 99°]", "O1 and O2": "1 Mn at 1.93 to 1.96 Å, 1 Sc at 2.11 to 2.20 Å and 2 Tl at 2.20 to 2.46 Å", "O3 and O4": "1 Mn at 1.90 to 1.94 Å, 1 Sc at 2.07 to 2.14 Å and 2 Tl (1 at 2.18 to 2.21 and 1 at 2.68 to 2.74 Å)", "O5": "1 Sc at 2.06 Å, 2 Tl at 2.13 and 2.40 Å and 1 Mn at 2.28 Å", "O6": "1 Sc at 2.13 Å, 2 Tl at 2.15 and 2.35 Å and 1 Mn at 2.23 Å"}, "shortest_distances_of_other_pairs_Å": {"Tl–Sc": 3.21, "Tl–Mn": 3.22, "Tl–Tl": 3.78, "Mn–Sc": 3.83}, "lowest_mixture_of_other_formulas": [{"formula": "Mn2Sc2O7", "space_group": "Fd-3m", "share_of_atoms": 0.55, "formation_energy_eV_per_atom": -2.874, "structure_is_from": "the Materials Project"}, {"formula": "Tl2O3", "space_group": "Ia-3", "share_of_atoms": 0.333, "formation_energy_eV_per_atom": -0.783, "structure_is_from": "the Materials Project"}, {"formula": "Tl4O3", "space_group": "P2_1/m", "share_of_atoms": 0.117, "formation_energy_eV_per_atom": -0.727, "structure_is_from": "the Materials Project"}], "energy_above_that_mixture_meV_per_atom": 105}, "structure": {"cell": {"a": 5.365, "b": 5.503, "c": 5.568, "alpha": 61.94, "beta": 89.96, "gamma": 62.24}, "sites": [["Tl", "1a", 0, 0, 0], ["Tl", "1a", 0.4865, 1.0001, 0.5092], ["Mn", "1a", 0.267, 0.4589, 0.829], ["Sc", "1a", 0.7603, 0.4632, 0.3209], ["O", "1a", 0.0581, 0.3157, 0.1003], ["O", "1a", 0.1404, 0.317, 0.622], ["O", "1a", 0.4008, 0.5574, 0.075], ["O", "1a", 0.5049, 0.5607, 0.5955], ["O", "1a", 0.6484, 0.9385, 0.1277], ["O", "1a", 0.89, 0.9707, 0.6086]], "relaxed_in": "r²SCAN", "before_relaxation": {"source": "a calculated one from the Alexandria database", "space_group": "P1", "cell": {"a": 5.438, "b": 5.568, "c": 5.673, "alpha": 62.18, "beta": 89.87, "gamma": 62.07}, "sites": [["Tl", "1a", 0, 0, 0], ["Tl", "1a", 0.4923, 0.9969, 0.5124], ["Mn", "1a", 0.2748, 0.4487, 0.8428], ["Sc", "1a", 0.7661, 0.4549, 0.3318], ["O", "1a", 0.0631, 0.3046, 0.114], ["O", "1a", 0.1485, 0.3054, 0.6332], ["O", "1a", 0.4067, 0.545, 0.0954], ["O", "1a", 0.5232, 0.5456, 0.6151], ["O", "1a", 0.6567, 0.926, 0.1416], ["O", "1a", 0.8981, 0.9627, 0.6188]]}}, "notes_on_the_results": {"notes": ["Through its 6 O, Tl1 shares a face with 1 Sc, edges with 3 Mn, and corners with 6 Tl (Tl–O–Tl 110 to 121°) and 3 Sc. Through its 6 O, Tl2 shares a face with 1 Mn, edges with 3 Sc, and corners with 6 Tl (Tl–O–Tl 110 to 121°) and 3 Mn. Through its 6 O, Mn shares a face with 1 Tl, edges with 3 Tl, and corners with 3 Tl and 6 Sc. Through its 6 O, Sc shares a face with 1 Tl, edges with 3 Tl, and corners with 3 Tl and 6 Mn.", "The formation energy is relative to hcp Tl, antiferromagnetic δ-Mn (lower in r²SCAN than its usual form), hcp Sc (ferromagnetic in r²SCAN, unlike the real metal; the moments lower that metal by about 40 meV per Sc atom) and O₂ molecules.", "Spin–orbit coupling changes the gap by at most a third, and on average narrows the direct gaps by under a third of the least one, so the bands are taken not to be inverted by it.", "Without a U, the gap in r²SCAN of a compound with moments on an open d shell can be several times too narrow."]}, "run_times": {"relaxation_and_ground_state": ["The learned potential PET-OMat, first guess at the structure, which DFT may not use (10 atoms): 7 s on 4 vCPUs (AMD EPYC).", "Our DFT code, r²SCAN single point (10 atoms, 80 k-points, spin-polarised): 27 s on 4 vCPUs (Intel Xeon).", "Our DFT code, r²SCAN single point, 13 runs (spin-polarised): from 14 s (10 atoms, 210 k-points, light settings) to 3.3 min (20 atoms, 405 k-points) on 16 vCPUs (Intel Xeon), summing to 9.4 min.", "Our DFT code, r²SCAN relaxation (10 atoms, 7×7×7 k-mesh, spin-polarised, 8 steps): 24 s on 16 vCPUs (AMD EPYC).", "Our DFT code, r²SCAN single point with band energies, 3 runs (20 atoms, spin-polarised): from 10 s (60 k-points, bands at 14 k-points) to 4.8 min (405 k-points, bands at 275 k-points) on 16 vCPUs, summing to 6.6 min.", "Our DFT code, r²SCAN+SOC single point with band energies, 2 runs (20 atoms, 60 k-points): 40 s (with a search for the band edges over many further k-points) and 52 s (bands at 14 k-points) on 16 vCPUs (Intel Xeon).", "Together these used 4.8 vCPU-hours."]}}